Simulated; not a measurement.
{"formula": "La2IrZnC", "space_group": "P4/mmm", "property": "electric field gradients and quadrupole couplings", "method": {"name": "r²SCAN", "program": "dft", "known_error": "These runs use's own PAW data, which differ from the ground state's."}, "notes": ["The gradients are for atoms at rest. Vzz is the tensor's principal value of largest size. A coupling is the size of eQVzz/h, for the isotope's tabulated quadrupole moment Q (Stone, IAEA, INDC(NDS)-0833, 2021).", "Spin–orbit coupling is left out, which can move the gradients at and beside Ir. In our tests it moved some heavy elements' by next to nothing, and Bi's in Bi₂Se₃ by over half."], "caution": "Some of these results are doubtful; see the notes after them.", "values": {"sites": {"La": {"Vzz_1e21_V_per_m2": -27.2, "asymmetry": 0.44, "isotope": "139La", "quadrupole_coupling_size_MHz": 135, "highest_NQR_line_MHz": 28.5}, "Ir": {"Vzz_1e21_V_per_m2": -69.8, "asymmetry": 0.0, "Vzz_axis": "along c (towards a neighbouring C)", "isotope": "191Ir", "quadrupole_coupling_size_MHz": 1378, "highest_NQR_line_MHz": 689}, "Zn": {"Vzz_1e21_V_per_m2": -3.1, "asymmetry": 0.0, "isotope": "67Zn", "quadrupole_coupling_size_MHz": 9.15, "highest_NQR_line_MHz": 2.74}, "C": {"Vzz_1e21_V_per_m2": -3.77, "asymmetry": 0.0}}}, "structure": {"cell": {"a": 5.379, "c": 3.858}, "sites": [["La", "2e", 0, 0.5, 0.5], ["Ir", "1a", 0, 0, 0], ["Zn", "1c", 0.5, 0.5, 0], ["C", "1b", 0, 0, 0.5]], "relaxed_in": "r²SCAN", "starting_structure": "a calculated one from the Alexandria database"}, "ground_state": {"method": "r²SCAN", "program": "dft", "energy_above_hull_meV_per_atom": 55, "magnetic_order": "none"}, "notes_on_the_results": {"notes": ["By Löwdin's projections in the DFT code, Ir's d orbitals hold 7.73 electrons, and dxy + dx²−y² − (dxz + dyz)/2 − dz² is +0.63, with z along the axis of Vzz. These counts move charge from anions to cations, so they compare only between sites with like neighbours, and to about 0.03 electron. A positive imbalance makes Vzz more positive, but uneven p orbitals, which aren't counted, often outweigh it.", "The gradient at Ir is less sure than the known error says.", "At La, Zn and C, a coarser mesh of k-points may change the gradient by up to a quarter, or by 0.04 × 10²¹ V/m² where it is small."]}, "run_times": {"this_property": ["r²SCAN single point with electric field gradients (5 atoms, 3,388 k-points): 81 s on 4 vCPUs (Intel Xeon).", "r²SCAN single point with electric field gradients on a coarser k-mesh as a check (5 atoms, 1,584 k-points): 23 s on 4 vCPUs (Intel Xeon).", "r²SCAN single point (5 atoms, 784 k-points): 10 s on 4 vCPUs (AMD EPYC).", "Together these used 7.6 vCPU-minutes."]}}